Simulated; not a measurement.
{"formula": "CaLaFeSnO6", "space_group": "Pc", "property": "electric field gradients and quadrupole couplings", "method": {"name": "r²SCAN+U (U = 2.5 eV on Fe)", "program": "dft", "known_error": "In our tests on 74 crystals, none a known magnet or with a U, 83 quadrupole couplings lay typically 10% from the measured ones, but small ones can be far off, and in four salts with nearly degenerate d orbitals Fe's Mössbauer splittings were mostly 1.6 to 3 times too large."}, "notes": ["The gradients are for atoms at rest. Vzz is the tensor's principal value of largest size. A coupling is the size of eQVzz/h, for the isotope's tabulated quadrupole moment Q (Stone, IAEA, INDC(NDS)-0833, 2021). A site's number counts its element's sites in the structure's order.", "Spin–orbit coupling is left out, which can move the gradients at and beside Sn. In our tests it moved some heavy elements' by next to nothing, and Bi's in Bi₂Se₃ by over half.", "The gradients are those of the magnetic state, whose order, uneven filling of the orbitals or slight distortion can give a site a gradient or an asymmetry that the structure's symmetry forbids. Where it makes a site's atoms differ, the largest is given. An NQR line leaves out the hyperfine field of that order, which would split it.", "The remaining notes are on the crystal's structure and ground state.", "In our tests on oxides, the gap in r²SCAN with a U missed measured ones by 0.5 eV on average, and was about as often too wide as too narrow.", "r²SCAN+U can choose the wrong magnetic order, or give one to a crystal that really has none."], "caution": "Some of these results are doubtful; see the notes after them.", "values": {"sites": {"Ca": {"Vzz_1e21_V_per_m2": -2.32, "asymmetry": 0.1, "isotope": "43Ca", "quadrupole_coupling_size_MHz": 2.29, "highest_NQR_line_MHz": 0.489}, "La": {"Vzz_1e21_V_per_m2": -12.3, "asymmetry": 0.31, "Vzz_axis": "at 50° to its shortest bond (to O)", "isotope": "139La", "quadrupole_coupling_size_MHz": 61.4, "highest_NQR_line_MHz": 13.0}, "Fe": {"Vzz_1e21_V_per_m2": 0.52, "asymmetry": 0.9}, "Sn": {"Vzz_1e21_V_per_m2": 1.29, "asymmetry": 0.92}, "O1": {"Vzz_1e21_V_per_m2": 6.6, "asymmetry": 0.06, "isotope": "17O", "quadrupole_coupling_size_MHz": 4.08, "highest_NQR_line_MHz": 1.22}, "O2": {"Vzz_1e21_V_per_m2": 6.44, "asymmetry": 0.3, "isotope": "17O", "quadrupole_coupling_size_MHz": 3.99, "highest_NQR_line_MHz": 1.18}, "O3": {"Vzz_1e21_V_per_m2": 6.63, "asymmetry": 0.07, "isotope": "17O", "quadrupole_coupling_size_MHz": 4.11, "highest_NQR_line_MHz": 1.23}, "O4": {"Vzz_1e21_V_per_m2": 6.5, "asymmetry": 0.09, "isotope": "17O", "quadrupole_coupling_size_MHz": 4.02, "highest_NQR_line_MHz": 1.2}, "O5": {"Vzz_1e21_V_per_m2": 6.69, "asymmetry": 0.13, "isotope": "17O", "quadrupole_coupling_size_MHz": 4.14, "highest_NQR_line_MHz": 1.24}, "O6": {"Vzz_1e21_V_per_m2": 6.42, "asymmetry": 0.31, "isotope": "17O", "quadrupole_coupling_size_MHz": 3.97, "highest_NQR_line_MHz": 1.17}}}, "structure": {"cell": {"a": 5.551, "b": 5.66, "c": 9.651, "beta": 124.93}, "sites": [["Ca", "2a", 0, 0.2006, 0], ["La", "2a", 0.477, 0.2898, 0.4995], ["Fe", "2a", 0.2374, 0.2495, 0.7507], ["Sn", "2a", 0.7356, 0.2498, 0.2487], ["O", "2a", 0.0765, 0.0383, 0.296], ["O", "2a", 0.3889, 0.4566, 0.2002], ["O", "2a", 0.48, 0.0425, 0.7035], ["O", "2a", 0.5799, 0.2753, 0.9974], ["O", "2a", 0.9038, 0.2201, 0.5017], ["O", "2a", 0.9914, 0.4534, 0.7988]], "relaxed_in": "r²SCAN+U (U = 2.5 eV on Fe)", "starting_structure": "a calculated one from the Materials Project"}, "ground_state": {"method": "r²SCAN+U", "program": "dft", "energy_above_hull_meV_per_atom": 30, "magnetic_order": "antiferromagnetic"}, "notes_on_the_results": {"notes": ["Where the asymmetry is near 1, Vzz's sign and axis say little."]}, "run_times": {"this_property": ["r²SCAN+U single point with electric field gradients (40 atoms, 96 k-points, spin-polarised): 6.0 min on 16 vCPUs (Intel Xeon)."]}}